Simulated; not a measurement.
{"formula": "C38H34Br2P2Pd", "space_group": "P-1", "property": "relaxed structure and formation energy", "method": {"name": "r²SCAN+rVV10", "program": "dft", "known_error": "On molecular and organic crystals with hydrogen in our tests, none with a Hubbard U, it put 14 formation energies 0.1 eV per atom below their measured enthalpies, and made volumes 5% too small, on average. Its competing phases and elements may have used any of our builds. Put on one zero, their energies agreed within 0.13 meV per atom in nine of ten, but about one magnetic run in fifty ended in another state."}, "notes": ["The hull is built from a list of measured and predicted phases of these elements, in the same method. Most of those were relaxed by a learned potential and then loosely by DFT, which in a few left the potential's cell as it was.", "In our tests the cohesive energies of 22 transition metals missed by 0.4 eV per atom on average, and a compound carries its elements' errors in proportion.", "The formation energy leaves out zero-point energy, which matters with so much hydrogen.", "The cohesive energy is relative to free atoms, and not to free molecules.", "An organic compound can lie far above the hull and still keep, since its bonds change only over high barriers.", "The groups are judged by their atoms' distances, and leave out bonds to metals.", "A label such as C1 counts that element's sites, in the structure's order.", "Our list of phases has no other structure of this formula, so none was compared.", "In a crystal of molecules, the gap in r²SCAN+rVV10 was typically 35 to 45% narrower than by G₀W₀ in our tests."], "structure": {"cell": {"a": 9.877, "b": 9.891, "c": 10.226, "alpha": 70.89, "beta": 68.36, "gamma": 60.48}, "sites": [["Pd", "1a", 0, 0, 0], ["C", "2i", -0.0048, 0.3095, 0.417], ["C", "2i", 0.0109, 0.1096, 0.6324], ["C", "2i", 0.055, 0.8035, 0.4834], ["C", "2i", 0.078, 0.597, 0.7074], ["C", "2i", 0.1146, 0.3315, 0.4374], ["C", "2i", 0.1317, 0.1315, 0.651], ["C", "2i", 0.1829, 0.2433, 0.5527], ["C", "2i", 0.3041, 0.1866, 0.8913], ["C", "2i", 0.356, 0.0704, 0.8124], ["C", "2i", 0.3535, 0.8198, 0.7392], ["C", "2i", 0.3745, 0.8006, 0.603], ["C", "2i", 0.3718, 0.9577, 0.2438], ["C", "2i", 0.413, 0.2315, 0.9004], ["C", "2i", 0.4247, 0.4653, 0.354], ["C", "2i", 0.4243, 0.8417, 0.1657], ["C", "2i", 0.4457, 0.6946, 0.8284], ["C", "2i", 0.4443, 0.4468, 0.2179], ["C", "2i", 0.485, 0.6586, 0.5564], ["C", "2i", 0.4806, 1.0003, 0.2563], ["P", "2i", 0.2163, 0.0059, 0.8013], ["H", "2i", 0.0459, 0.4978, 0.7612], ["H", "2i", 0.0306, 0.9766, 0.2906], ["H", "2i", 0.0381, 0.6704, 0.7863], ["H", "2i", 0.1479, 0.8222, 0.4972], ["H", "2i", 0.1538, 0.4199, 0.3627], ["H", "2i", 0.2091, 0.5516, 0.6737], ["H", "2i", 0.1784, 0.2419, 0.9459], ["H", "2i", 0.2756, 0.2627, 0.5659], ["H", "2i", 0.2452, 1.0173, 0.2953], ["H", "2i", 0.3076, 0.898, 0.5314], ["H", "2i", 0.3364, 0.5755, 0.3902], ["H", "2i", 0.3696, 0.3232, 0.9608], ["H", "2i", 0.3384, 0.8096, 0.156], ["H", "2i", 0.3706, 0.5418, 0.1493], ["H", "2i", 0.4326, 0.7094, 0.9334], ["H", "2i", 0.4365, 0.0901, 0.3186], ["H", "2i", 0.5024, 0.6472, 0.4488], ["Br", "2i", 0.1056, 0.7117, 0.045]], "relaxed_in": "r²SCAN+rVV10", "before_relaxation": {"source": "a measured one from the Crystallography Open Database", "space_group": "P-1", "cell": {"a": 10.032, "b": 10.052, "c": 10.297, "alpha": 70.88, "beta": 68.29, "gamma": 60.31}, "sites": [["Pd", "1a", 0, 0, 0], ["C", "2i", 0.0037, 0.3049, 0.4153], ["C", "2i", 0.0108, 0.1122, 0.631], ["C", "2i", 0.0507, 0.8014, 0.4859], ["C", "2i", 0.066, 0.6007, 0.7101], ["C", "2i", 0.1224, 0.3228, 0.4372], ["C", "2i", 0.1318, 0.1292, 0.6509], ["C", "2i", 0.1869, 0.2352, 0.553], ["C", "2i", 0.2941, 0.1822, 0.8968], ["C", "2i", 0.3468, 0.071, 0.8153], ["C", "2i", 0.3507, 0.8213, 0.7412], ["C", "2i", 0.3714, 0.7994, 0.6073], ["C", "2i", 0.388, 0.949, 0.2422], ["C", "2i", 0.3986, 0.2286, 0.9066], ["C", "2i", 0.4272, 0.4604, 0.3489], ["C", "2i", 0.4421, 0.8376, 0.1621], ["C", "2i", 0.4432, 0.6997, 0.83], ["C", "2i", 0.4465, 0.4396, 0.2151], ["C", "2i", 0.4825, 0.659, 0.5625], ["C", "2i", 0.4923, 0.9938, 0.2553], ["P", "2i", 0.212, 0.0052, 0.8024], ["H", "2i", 0.0145, 0.5339, 0.767], ["H", "2i", 0.0284, 0.9573, 0.3035], ["H", "2i", 0.0504, 0.6693, 0.7662], ["H", "2i", 0.1301, 0.8149, 0.4986], ["H", "2i", 0.1592, 0.3947, 0.3733], ["H", "2i", 0.1774, 0.5386, 0.6772], ["H", "2i", 0.1878, 0.2257, 0.9451], ["H", "2i", 0.2673, 0.2477, 0.5649], ["H", "2i", 0.2808, 0.9945, 0.2878], ["H", "2i", 0.3108, 0.8792, 0.5473], ["H", "2i", 0.3536, 0.5545, 0.3788], ["H", "2i", 0.3614, 0.3048, 0.9596], ["H", "2i", 0.372, 0.8071, 0.1543], ["H", "2i", 0.3851, 0.5196, 0.1558], ["H", "2i", 0.4303, 0.7128, 0.9199], ["H", "2i", 0.4551, 0.0673, 0.3114], ["H", "2i", 0.4959, 0.6453, 0.4726], ["Br", "2i", 0.1077, 0.718, 0.0488]]}}, "values": {"formation_energy_eV_per_atom": -0.031, "energy_above_hull_meV_per_atom": 151, "cohesive_energy_eV_per_atom": 5.05, "band_gap_eV": 2.44, "gap_is_direct": false, "least_direct_gap_eV": 2.46, "density_g_per_cm3": 1.71, "volume_Å3_per_atom": 10.32, "magnetic_order": "none", "covalent_groups_of_non_metals_per_formula_unit": {"C19H17P": 2}, "dimensions_of_bonding": 0, "is_polar": false, "nearest_neighbours_Å": {"C–H": 1.08, "C–C": 1.38, "C–P": 1.81, "Pd–P": 2.35, "Pd–Br": 2.45}, "neighbours": {"Pd": "2 P at 2.35 Å and 2 Br at 2.45 Å [PdP₂Br₂ square, angles 86 to 94°]", "C1": "3 C (1 at 1.39, 1 at 1.40 and 1 at 1.50 Å)", "C2, C3, C5, C7, C8, C11, C12, C13, C14, C15, C16, C17, C18 and C19": "1 H at 1.08 to 1.09 Å and 2 C at 1.38 to 1.40 Å (C–C–C 119 to 121°)", "C4": "3 H (2 at 1.09 and 1 at 1.10 Å) and 1 C at 1.50 Å", "C6, C9 and C10": "2 C at 1.39 to 1.40 Å (119° apart) and 1 P at 1.81 to 1.83 Å", "P": "3 C (1 at 1.81, 1 at 1.82 and 1 at 1.83 Å) and 1 Pd at 2.35 Å", "H1, H2, H3, H4, H5, H6, H7, H8, H9, H10, H11, H12, H13, H14, H15, H16 and H17": "1 C at 1.08 to 1.10 Å", "Br": "1 Pd at 2.45 Å"}, "lowest_mixture_of_other_formulas": [{"formula": "C4H12PBr", "space_group": "P6_3mc", "share_of_atoms": 0.401, "formation_energy_eV_per_atom": -0.288}, {"formula": "C", "share_of_atoms": 0.361}, {"formula": "CH4", "space_group": "I-43m", "share_of_atoms": 0.218, "formation_energy_eV_per_atom": -0.258, "structure_is_from": "the Materials Project"}, {"formula": "Pd3P", "space_group": "Pnma", "share_of_atoms": 0.015, "formation_energy_eV_per_atom": -0.513, "structure_is_from": "the Materials Project"}, {"formula": "PdBr2", "space_group": "P2_1/c", "share_of_atoms": 0.006, "formation_energy_eV_per_atom": -0.4, "structure_is_by_analogy": true}], "energy_above_that_mixture_meV_per_atom": 151}, "measured": ["Measured at 100 K: a = 10.032 Å, b = 10.052 Å, c = 10.297 Å, α = 70.88°, β = 68.29° and γ = 60.31° (Kirsten et al., Acta Crystallographica E, 2009; COD 2224166). The relaxed volume is 3.6% smaller. In the measured cell, the relaxed fractional coordinates put every atom but H within 0.16 Å of its measured place, and every H within 0.39 Å. A measured place of H is often rough, above all where it was found with X-rays, which hardly see H and put it too near the atom that it is bonded to."], "notes_on_the_results": {"notes": ["DFT reaches this structure both by itself and after a learned potential has taken the relaxation's first steps. No distortion of lower symmetry was looked for, except any that an order of spins or orbitals brings, so the crystal may be unstable against one.", "The strongest bonds, judged by their lengths, form separate PdC₃₈P₂H₃₄Br₂ groups, and the shortest contact between those is H–H at 2.22 Å. Between atoms other than H it is C–C at 3.33 Å.", "The formation energy is relative to fcc Pd (ferromagnetic in r²SCAN+rVV10, unlike the real metal; the moments lower that metal by about 10 meV per Pd atom), graphite, black P (measured enthalpies usually start from red P or else from white P, which lies higher), H₂ molecules and solid Br₂.", "No moments survive from a start with parallel spins.", "The band gap is indirect, from the zone-boundary point k = (0, 0.5, 0) to Γ. The least direct gap lies at the zone-boundary point k = (0, 0.5, 0). Here k is in the reciprocal axes of the conventional cell."]}, "run_times": {"relaxation_and_ground_state": ["The learned potential PET-MAD, first guess at the structure, which DFT may not use (77 atoms): 70 s on 4 vCPUs (AMD EPYC).", "r²SCAN+rVV10 single point, 2 runs (77 atoms, spin-polarised): 28 s (12 k-points) and 44 s (18 k-points) on 16 vCPUs (Intel Xeon).", "r²SCAN+rVV10 relaxation, 3 runs (77 atoms): from 59 s (8 k-points, 13 steps) to 94 s (12 k-points, 15 steps) on 16 vCPUs (Intel Xeon), summing to 3.8 min.", "r²SCAN+rVV10 single point with band energies, 2 runs (77 atoms, 18 k-points): 25 s (bands at 14 k-points) and 41 s (bands at 68 k-points) on 16 vCPUs (Intel Xeon).", "Together these used 1.7 vCPU-hours."]}}